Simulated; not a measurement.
{"formula": "MnV2O6", "space_group": "C2/m", "property": "band gap", "method": {"name": "HSE06, without phonons or spin–orbit coupling", "program": "dft", "known_error": "In our tests on 44 magnetic insulators of 3d metals, HSE06 missed the measured gap, mostly an edge of absorption, by 0.7 eV on average, and was usually too wide."}, "notes": ["The least direct gap is taken within one spin.", "Excitations within a partly filled d shell can absorb light far below this gap.", "Coordinates of k are in the reciprocal axes of the conventional cell.", "The remaining notes are on the crystal's structure and ground state.", "r²SCAN+U can choose the wrong magnetic order, or give one to a crystal that really has none."], "caution": "The crystal's structure or ground state is in some doubt; see the notes after the results.", "structure": {"cell": {"a": 9.741, "b": 3.544, "c": 6.939, "beta": 101.26}, "sites": [["Mn", "2a", 0, 0, 0], ["V", "4i", 0.2417, 0, 0.6833], ["O", "4i", 0.0914, 0, 0.7549], ["O", "4i", 0.2379, 0, 0.392], ["O", "4i", 0.3721, 0, 0.8828]], "relaxed_in": "r²SCAN+U (U = 1.7 eV on Mn and 1 eV on V)", "starting_structure": "a calculated one from the Materials Project"}, "values": {"band_gap_eV": 2.57, "gap_type": "indirect, but nearly direct", "valence_top_at": "zone-boundary point k = (0.5, 0.5, 0)", "conduction_bottom_at": "Γ", "least_direct_gap_eV": 2.58, "least_direct_gap_at": "zone-boundary point k = (0.5, 0.5, 0)", "sizes_of_the_largest_moments_within_atomic_spheres_μB": {"Mn": 4.13, "V": 0.11}}, "measured": ["Measured: band gap 1.31 eV (powder, diffuse reflectance).", "Measured: smallest direct gap 1.44 eV (powder, diffuse reflectance)."], "ground_state": {"method": "r²SCAN+U", "program": "dft", "energy_above_hull_meV_per_atom": 0, "band_gap_eV": 1.63, "magnetic_order": "ferromagnetic", "kind_of_order_is_decided_in_this_method": false}, "notes_on_the_results": {"notes": ["Both edges belong to the majority spin.", "The remaining notes are on the crystal's structure and ground state.", "The magnetic order is undecided, since the lowest states are too close to rank with confidence.", "The gap depends on the order: in r²SCAN+U and on the same k-points, another state, with opposed spins and no net moment, has a gap that is 0.11 eV wider."]}, "run_times": {"this_property": ["HSE06 single point with band energies (9 atoms, 60 k-points, bands at 3 k-points, spin-polarised): 21 s on 16 vCPUs (AMD EPYC)."]}}